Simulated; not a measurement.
{"formula": "SmMn(SeO3)2Cl", "space_group": "P-1", "property": "Bader charges", "method": {"name": "r²SCAN+U (U = 1.7 eV on Mn), with Bader's analysis of the density", "program": "our DFT code", "known_error": "In our tests on ten compounds of lanthanides with 4f in the core, our DFT code's charge on the lanthanide was 0.03 to 0.08 e higher than VASP's, and no other element's differed by more."}, "notes": ["A Bader charge is not an oxidation state: in a salt it's usually smaller, and in an alloy it also counts how the atoms share the space.", "Our own script averages the atoms' charges, and gives any maximum of the density on a bond between two like atoms of a non-metal or metalloid to those atoms.", "The remaining notes are on the crystal's structure and ground state.", "Sm is calculated as trivalent, with its 4f electrons held in the core, so their moment and levels are left out. Its PAW file is pslibrary's, regenerated with an added f projector that was set by agreement with VASP.", "Sm's empty 4f level may really lie below the conduction band, and narrow the gap.", "In our tests on oxides of divalent Mn or Ni, the gap in r²SCAN with a U was mostly too narrow, by up to 1.8 eV.", "r²SCAN+U can choose the wrong magnetic order, or give one to a crystal that really has none."], "caution": "The crystal's structure or ground state is in some doubt; see the notes after the results.", "structure": {"cell": {"a": 7.019, "b": 7.245, "c": 8.055, "alpha": 86.63, "beta": 71.8, "gamma": 64.28}, "sites": [["Sm", "2i", 0.1812, 0.1693, 0.4682], ["Mn", "2i", 0.1962, 0.0962, 0.9793], ["Se", "2i", 0.1796, 0.5249, 0.1827], ["Se", "2i", 0.2967, 0.7389, 0.6825], ["Cl", "2i", 0.4355, 0.851, 0.169], ["O", "2i", 0.0825, 0.2762, 0.7772], ["O", "2i", 0.0916, 0.8938, 0.5997], ["O", "2i", 0.125, 0.3156, 0.1863], ["O", "2i", 0.1727, 0.8292, 0.8987], ["O", "2i", 0.1834, 0.5234, 0.3933], ["O", "2i", 0.4469, 0.8773, 0.6136]], "relaxed_in": "r²SCAN+U (U = 1.7 eV on Mn)", "starting_structure": "a measured one from the Crystallography Open Database"}, "values": {"mean_charges_e": {"Sm": 2.31, "Mn": 1.56, "Se": 2.08, "Cl": -0.76, "O": -1.21}, "mean_basin_volumes_Å3": {"Sm": 15.1, "Mn": 11.0, "Se": 16.8, "Cl": 29.1, "O": 14.3}}, "ground_state": {"method": "r²SCAN+U", "program": "our DFT code", "energy_above_hull_meV_per_atom": 0, "magnetic_order_without_4f_moments": "ferromagnetic", "kind_of_order_is_decided_in_this_method": false}, "notes_on_the_results": {"notes": ["The remaining notes are on the crystal's structure and ground state.", "The magnetic order is undecided, since the lowest states are too close to rank with confidence.", "The gap depends on the order: in r²SCAN+U and on the same k-points, another state, with opposed spins and no net moment, has a gap that is 0.06 eV wider."]}, "run_times": {"this_property": ["Our DFT code, r²SCAN+U single point with Bader charges (22 atoms, 120 k-points, spin-polarised): 59 s on 16 vCPUs (AMD EPYC)."]}}